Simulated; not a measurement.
{"formula": "Zr3MnIr2", "space_group": "Cmmm", "property": "orbital make-up of the electronic states", "method": {"name": "r²SCAN, with Löwdin's projections of the states", "program": "our DFT code", "known_error": "In our tests on 61 crystals, our DFT code and VASP agreed within 0.05 eV on a centre and 1 point on a share nine times in ten, but another choice of orbitals often changes a share by 10 to 60% of itself, and typically moves a centre by 0.1 eV, or by 0.3 for an early metal's d and 0.7 for a metal's p."}, "notes": ["Our DFT code projects the states on free atoms' orbitals, made orthogonal by Löwdin's method, and our own script averages over energy, so counts and shares are approximate.", "A shell's centre is the mean energy of the middle 80% of its filled states, over all its element's atoms, and its marks are the means around their 10% and 90% points. Its count includes its share of the bonds, so a formally empty shell has one too.", "Energies are from the Fermi level, and states are counted down to −12 eV, or −17 for Zr 4d. A shell may have gaps between its marks, so its centre is a mean and needn't be a level. Weight in a distant band can pull a mark far out, and the centre too.", "Densities of states are of both spins, and are converged to about 5%, except beside narrow peaks and in dips. Those at the Fermi level are averaged over about 0.1 eV, so beside a steep edge they take in its tail.", "The rest of the states lies in shells that aren't named, such as most elements' outer s, or in no orbital, as between the atoms. Most metals' empty p shells aren't projected on, so their neighbours' counts and shares take in part of that weight.", "These states are calculated without spin–orbit coupling, which would split Ir 5d.", "The remaining notes are on the crystal's structure and ground state.", "r²SCAN can give a metal moments that are too large, or that the real one lacks, and can choose the wrong order."], "values": {"filled_shells": {"Zr 4d": {"electrons_per_atom": 3.1, "centre_eV": -2.85, "lower_mark_eV": -5.0, "upper_mark_eV": -0.5}, "Mn 3d": {"electrons_per_atom": 5.7, "centre_eV": -2.5, "lower_mark_eV": -3.8, "upper_mark_eV": -0.7}, "Ir 5d": {"electrons_per_atom": 8.0, "centre_eV": -3.43, "lower_mark_eV": -4.7, "upper_mark_eV": -1.7}}, "states_at_the_fermi_level_per_eV_per_atom": 0.84, "mean_states_per_eV_per_atom_in_ranges_from_the_fermi_level": {"−1.5 to 0 eV": 0.64, "−0.3 to 0 eV": 0.8, "0 to 0.3 eV": 0.77, "0 to 1.5 eV": 1.06}, "shares_at_the_fermi_level_percent": {"Zr 4d": 47, "Ir 5d": 22, "Mn 3d": 17, "the rest": 14}, "states_at_the_fermi_level_per_eV_per_atom_of_its_element": {"Zr 4d": 0.78, "Mn 3d": 0.86, "Ir 5d": 0.54}}, "structure": {"cell": {"a": 4.61, "b": 13.994, "c": 6.686}, "sites": [["Zr", "4k", 0, 0, 0.2497], ["Zr", "8n", 0, 0.3348, 0.2539], ["Mn", "4i", 0, 0.1789, 0], ["Ir", "2b", 0.5, 0, 0], ["Ir", "2c", 0.5, 0, 0.5], ["Ir", "4j", 0, 0.1641, 0.5]], "relaxed_in": "r²SCAN", "starting_structure": "a calculated one from the Alexandria database"}, "ground_state": {"method": "r²SCAN", "program": "our DFT code", "energy_above_hull_meV_per_atom": 113, "magnetic_order": "ferromagnetic"}, "notes_on_the_results": {"notes": ["Within 1.5 eV of the Fermi level the density of states, per eV and atom and averaged over about 0.1 eV, is highest (1.35) at +1.30 eV. Within 1.5 eV of the Fermi level it is lowest (0.41) at −1.05 eV."]}, "run_times": {"this_property": ["Our DFT code, r²SCAN single point with density of states (12 atoms, 384 k-points, 2,250-point k-mesh for the density of states, spin-polarised): 2.2 min on 16 vCPUs (Intel Xeon)."]}}